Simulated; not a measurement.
{"series": "Knocking atoms off bare Ge(100), with buckled dimers (p(2×2)), then modified (added HCl: 8 in the cell, or 6.3 per nm²), along the normal", "what_changes": "the kicked atoms", "about": "These values are gathered from the members' own records, and the series may have further members that aren't given here. A pair of members is compared in the methods that have both. The methods disagree on it if two put it in opposite orders, each by more than any stated margin, and it's otherwise too close to tell if one is within that margin. Signs are counted likewise. A percentage is null where the mean size is within the margin. Agreement between methods doesn't show that they're right.", "quantities": [{"quantity": "the least kick that takes it off, in eV", "methods_and_checks": ["Molecular dynamics in r²SCAN in VASP, on few k-points, with each threshold found to within 3%. Where surfaces are compared, each has one site, chosen for its few bonds to the host, and beside a foreign atom if any is. It needn't be the easiest site. A group's atoms all get the same velocity, and the threshold for a recoil of just one of them could be quite different. A sample was searched again in other functionals. Three thresholds in r²SCAN were checked against electron-beam damage. A threshold's largest part is the energy to free an atom, which was checked by 24 elements' cohesive energies, without zero-point or spin–orbit terms. In r²SCAN those are a mean of 0.36 eV (6%) off, and the differences between elements 0.51 eV (25%), of which 94% have the right sign. The three thresholds meet the marks that were set beforehand, but those differences miss theirs, of 20%, so a comparison between elemental solids is rough."], "members": [{"member": "Cl from atom 72, with 1 bond to Ge", "r²SCAN": 4.78}, {"member": "GeHCl₂ from atom 46, with 1 bond to Ge", "r²SCAN": 3.06}]}, {"quantity": "the frozen removal energy, in eV", "methods_and_checks": ["In VASP, on few k-points. The energy to take the kicked atoms far away with every atom frozen, theirs and the slab's, as single points on the r²SCAN structure. The slab and the free atoms are each neutral, and each the lowest that a few starting spins led to. The other methods start from r²SCAN's electronic states, and only rVV10 has long-range dispersion. Nothing relaxes, so it's more than a desorption energy. It can't be measured."], "members": [{"member": "Cl from atom 72, with 1 bond to Ge", "r²SCAN": 3.79, "r²SCAN+rVV10": 3.87, "PBEsol": 4.04, "RPBE": 3.52, "HSE06": 3.78}, {"member": "GeHCl₂ from atom 46, with 1 bond to Ge", "r²SCAN": 2.31, "r²SCAN+rVV10": 2.63, "PBEsol": 2.35, "RPBE": 1.6, "HSE06": 2.21}], "agreement": {"margin": 0.1, "all methods": {"on_each_member's_sign": {"agree": 2, "disagree": 0}, "on_each_pair's_order": {"agree": 1, "disagree": 0}}, "r²SCAN+rVV10 against r²SCAN": {"on_each_member's_sign": {"agree": 2, "disagree": 0}, "on_each_pair's_order": {"agree": 1, "disagree": 0}, "mean_difference": 0.2, "mean_absolute_difference_as_percent_of_the_mean_size": 6.6, "mean_absolute_difference_in_changes_between_members_as_percent_of_their_mean_size": 16.2}, "PBEsol against r²SCAN": {"on_each_member's_sign": {"agree": 2, "disagree": 0}, "on_each_pair's_order": {"agree": 1, "disagree": 0}, "mean_difference": 0.145, "mean_absolute_difference_as_percent_of_the_mean_size": 4.8, "mean_absolute_difference_in_changes_between_members_as_percent_of_their_mean_size": 14.2}, "RPBE against r²SCAN": {"on_each_member's_sign": {"agree": 2, "disagree": 0}, "on_each_pair's_order": {"agree": 1, "disagree": 0}, "mean_difference": -0.49, "mean_absolute_difference_as_percent_of_the_mean_size": 16.1, "mean_absolute_difference_in_changes_between_members_as_percent_of_their_mean_size": 29.7}, "HSE06 against r²SCAN": {"on_each_member's_sign": {"agree": 2, "disagree": 0}, "on_each_pair's_order": {"agree": 1, "disagree": 0}, "mean_difference": -0.055, "mean_absolute_difference_as_percent_of_the_mean_size": 1.8, "mean_absolute_difference_in_changes_between_members_as_percent_of_their_mean_size": 6.1}}}]}